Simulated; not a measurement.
{"property": "hyperfine couplings of a paramagnetic defect, as ESR and ENDOR would see them", "host": "rutile TiO₂", "formula": "TiO2", "defect": "Al on a site of Ti next to Mg on a site of Ti", "symbol": "Al_Ti–Mg_Ti", "charge": 0, "spin_S": "1/2", "method": "Every coupling is calculated by DFT, and not measured, in the plane-wave PAW program VASP 6.6.1 (a patched build), with the tensors as in Szász, Hornos, Marsman and Gali (Phys. Rev. B 88, 075202). Each is under its method's name: the screened hybrid HSE06; DD-PBE0, an unscreened hybrid with a share of 1/ε∞ = 0.143 of exact exchange (with ε∞ from r²SCAN in our DFT code); the meta-GGA r²SCAN; or the GGA PBEsol. With less exact exchange a trapped carrier tends to spread further. The cell has 144 sites, on r²SCAN's lattice from our DFT code, with the Γ point alone, a cutoff of 405 eV and the PAW files Al_GW, Mg_pv, O and Ti_sv. The starting structure and the spin came from an earlier search over sites, shapes and spins, in r²SCAN and HSE06 in our DFT code. HSE06 relaxed it at that spin, aiming at forces under 0.05 eV/Å. Each method was then made self-consistent at that one structure and spin, from HSE06's orbitals. The contact term includes VASP's perturbative term for the core's polarisation at O and Ti, which VASP finds with a GGA's potential in every method. It leaves out the frozen core's polarisation at Al and Mg. The calculation is scalar-relativistic, with no spin–orbit coupling, and so has no g shift and no orbital term. It has no vibrations either. Nuclear spins, moments and abundances are from EasySpin's table, after Stone (IAEA INDC(NDS)-0658 and 0650).", "lab_check": "For nuclei other than transition-metal guests' own, the method passed its check against 73 measured couplings of 45 centres: HSE06's median error in a coupling's size was 7%, with 65 within 30%. DD-PBE0's was 7%, r²SCAN's 10% and PBEsol's 19%. HSE06's median error in 16 measured quadrupole couplings' sizes was 8%, and 58 of 71 centres had the point group of their source's model. Signs weren't checked, and many of the measured values were read from abstracts or from others' tables. Another 8 measured centres have no finished calculation.", "known_error": "In tests in HSE06 on a few centres, the largest coupling of the atom with the most spin changed by up to 7% in a cell twice as large (5 centres, in SiC, AlN, Si₃N₄ and HfO₂), by up to 3% with a higher cutoff and finer grids (9 centres), and by under 1% when relaxed further (10). In the first two of those tests, weaker couplings changed by up to 11% and 6%. All of those were at the Γ point. For five more centres in smaller cells of InGaZnO₄, In₂O₃ and ZnO, three of them at a mean-value point, the higher cutoff and finer grids changed none by over 4%. In narrower gaps the spin reaches further, and the errors are larger: for Se⁺ in Si, in PBEsol, 512 sites on a mesh changed the nearest Si's coupling by about 20%, and a weaker one by over a factor of two. Each PAW file was tested on a few small radicals or free ions, against all-electron X2C in PySCF in the same functional, with the coupling's operator by our own code. Each isotope below has VASP's error in a for the worst test with s-like spin, and for the worst with pure p or d spin, whose a comes from polarisation alone, where there was such a test. Those errors are percentages of the all-electron HSE06 value, and a positive one lies on the side away from zero. With p or d spin, much of r²SCAN's and PBEsol's difference from HSE06 in a is this error in the core's treatment, so b and the atoms' spins compare the functionals more fairly. The field gradients weren't tested in that way. Quadrupole couplings of B, Zn, Ga, Ge and In may be somewhat off. Searching 61 defects again, with three times the random moves, found a lower state at 7 of their 183 stable charges (4%).", "definitions": "Couplings are for H = S·A·I, with the state's whole spin S, and include the sign of the isotope's magnetic moment. The isotropic part a is the contact term. The axial part b is half of the dipolar principal value of largest size, so an axial tensor has a + 2b along its axis and a − b across it. At g = 2, 28.0 MHz splits a line by 1 mT. Vzz is the electric field gradient's principal value of largest size, and η is |Vxx − Vyy|/|Vzz|. In the methods other than HSE06, b and Vzz are from the principal values whose axes lie nearest to HSE06's. An atom's spin is the net spin, in electrons, of all the space that is nearer to it than to any other atom, so a vacancy's is shared among its neighbours. The parts by angular momentum are those within its PAW sphere, which misses much of a diffuse orbital and can take in some of a neighbour's. Places are in Å from the defect's middle. They and the axes are in the Cartesian frame of the primitive cell below. A small v is a vacancy.", "notes": ["The search met a lower state, at this charge or another, in which the host had rearranged further or another defect had formed. That state wasn't taken as a start.", "The quadrupole coupling of Al may be somewhat too small, through its PAW file."], "structure_in_HSE06": {"in_words": "One Al lies 0.39 Å from a 6-fold site of Ti, with 6 O at 1.77 to 2.04 Å. One Mg lies on a 6-fold site of Ti, with 6 O at 1.99 to 2.29 Å. Those two atoms are 3.16 Å apart. Of the host's other atoms, these have drawn together: O–O from 2.78 to 1.33 Å. Of the host's other atoms, these have drawn apart: O–Ti from 1.95 to 2.85 Å and Ti–O from 1.98 to 2.63 Å.", "atoms_as_element_x_y_z_spin": ["Al 0.13 0.10 -1.57 0.00", "Mg -0.13 -0.10 1.57 0.01", "O 1.21 1.49 -1.41 0.00", "O 0.72 -0.89 -2.93 0.00", "O 0.79 -0.81 -0.10 0.03", "O -1.02 0.90 -2.86 0.00", "O -1.34 0.33 -0.33 0.43", "O 0.74 -0.90 3.17 0.00", "O -1.56 -0.83 -0.94 0.48", "O -1.67 -1.45 1.59 0.00", "O 1.21 1.48 1.53 0.00", "O -1.12 0.92 3.10 0.00"]}, "spin_on_all_atoms_by_element": {"HSE06": {"Al": 0.0, "Mg": 0.01, "O": 1.01, "Ti": -0.02}, "DD-PBE0": {"Al": 0.0, "Mg": 0.01, "O": 1.01, "Ti": -0.02}, "r²SCAN": {"Al": -0.01, "Mg": 0.01, "O": 1.02, "Ti": -0.03}, "PBEsol": {"Al": 0.0, "Mg": 0.01, "O": 1.02, "Ti": -0.02}}, "isotopes": {"²⁷Al": {"I": "5/2", "γ/2π_MHz/T": 11.103, "Q_barn": 0.1466, "natural_abundance_percent": 100.0, "tests_on_radicals": {"with s-like spin": {"all_electron_a_in_HSE06_MHz": 640, "VASP's_error_percent": {"HSE06": -1, "r²SCAN": -5, "PBEsol": 0}}, "with pure p spin": {"all_electron_a_in_HSE06_MHz": -118, "VASP's_error_percent": {"HSE06": 4, "r²SCAN": 11, "PBEsol": -4}}, "VASP's_error_in_b_in_HSE06_percent": 0}}, "²⁵Mg": {"I": "5/2", "γ/2π_MHz/T": -2.608, "Q_barn": 0.199, "natural_abundance_percent": 10.0, "tests_on_radicals": {"with s-like spin": {"all_electron_a_in_HSE06_MHz": -177, "VASP's_error_percent": {"HSE06": 0, "r²SCAN": -6, "PBEsol": 0}}, "VASP's_error_in_b_in_HSE06_percent": 1}}, "¹⁷O": {"I": "5/2", "γ/2π_MHz/T": -5.774, "Q_barn": -0.0256, "natural_abundance_percent": 0.038, "tests_on_radicals": {"with s-like spin": {"all_electron_a_in_HSE06_MHz": -275, "VASP's_error_percent": {"HSE06": 3, "r²SCAN": 15, "PBEsol": 6}}, "with pure p spin": {"all_electron_a_in_HSE06_MHz": -58.8, "VASP's_error_percent": {"HSE06": 5, "r²SCAN": 69, "PBEsol": 19}}, "VASP's_error_in_b_in_HSE06_percent": 2}}, "⁴⁷Ti": {"I": "5/2", "γ/2π_MHz/T": -2.404, "Q_barn": 0.302, "natural_abundance_percent": 7.44, "tests_on_radicals": {"with pure d spin": {"all_electron_a_in_HSE06_MHz": 54.8, "VASP's_error_percent": {"HSE06": 21, "r²SCAN": -7}}, "with s-like spin": {"all_electron_a_in_HSE06_MHz": -40.1, "VASP's_error_percent": {"HSE06": -18, "r²SCAN": 28, "PBEsol": -20}}, "VASP's_error_in_b_in_HSE06_percent": 6}}}, "about_the_shells": "No symmetry was imposed on the runs. The approximate point group has those of the crystal's operations that keep the nearby atoms within 0.07 Å (0.2 Å in a flexible network, if its bonds match), and the main spins and their couplings within 15%, in HSE06 or on a mesh if one was run. Spins and tensors are averaged over it, since the supercell and its k-point often have less symmetry than the defect. Where they split like nuclei by more than that, the group found is too low. A shell is the nuclei of one element that lie about as far from the defect's middle and whose principal values match within about 5% of the largest, by symmetry or by chance. Its values are their mean, and its place, neighbours and axis are those of one of them. Only the defect's own atoms, those with the most spin and the most strongly coupled are given, and none that lies nearly as close to the defect's image in the next cell. The values are for one frozen structure, whose spin can be gathered on fewer atoms than ESR finds. A real centre that hops or tunnels between like distortions shows their average, and one on another of the host's sites may differ.", "approximate_point_group": "C1", "shells": [{"nucleus": "²⁷Al", "count": 1, "role": "the defect's own", "place_Å": "0.13 0.10 -1.57", "from_the_nearest_atom_with_the_most_spin_Å": 2.04, "neighbours": "6 O at 1.77 to 2.04 Å", "spin_on_each_atom": {"HSE06": -0.004, "DD-PBE0": -0.004, "r²SCAN": -0.005, "PBEsol": -0.003}, "spin_in_its_sphere_in_HSE06": {"s": -0.001, "p": -0.002, "d": -0.001}, "isotropic_a_MHz": {"HSE06": -8.71, "DD-PBE0": -8.42, "r²SCAN": -9.27, "PBEsol": -8.55}, "axial_b_MHz": {"HSE06": 1.13, "DD-PBE0": 1.12, "r²SCAN": 1.04, "PBEsol": 0.97}, "principal_values_in_HSE06_MHz": [-9.94, -9.75, -6.45], "axis_of_b_in_HSE06": "0.82 0.22 -0.53", "quadrupole_coupling_eQVzz/h_MHz": {"HSE06": 5.96, "DD-PBE0": 5.82, "r²SCAN": 5.59, "PBEsol": 5.46}, "η_in_HSE06": 0.72}, {"nucleus": "²⁵Mg", "count": 1, "role": "the defect's own", "place_Å": "-0.13 -0.10 1.57", "from_the_nearest_atom_with_the_most_spin_Å": 2.98, "neighbours": "6 O at 1.99 to 2.29 Å", "spin_on_each_atom": {"HSE06": 0.006, "DD-PBE0": 0.006, "r²SCAN": 0.006, "PBEsol": 0.007}, "spin_in_its_sphere_in_HSE06": {"p": 0.001, "d": 0.001}, "isotropic_a_MHz": {"HSE06": 0.12, "DD-PBE0": 0.1, "r²SCAN": 0.16, "PBEsol": -0.29}, "axial_b_MHz": {"HSE06": -0.45, "DD-PBE0": -0.43, "r²SCAN": -0.41, "PBEsol": -0.38}, "principal_values_in_HSE06_MHz": [-0.78, 0.61, 0.52], "axis_of_b_in_HSE06": "0.61 -0.18 0.77", "quadrupole_coupling_eQVzz/h_MHz": {"HSE06": 8.68, "DD-PBE0": 8.51, "r²SCAN": 8.27, "PBEsol": 7.7}, "η_in_HSE06": 0.24}, {"nucleus": "¹⁷O", "count": 1, "role": "the one with the most spin in HSE06", "place_Å": "-1.56 -0.83 -0.94", "neighbours": "1 O at 1.33 Å, 1 Al at 2.04 Å and 1 Ti at 2.23 Å", "spin_on_each_atom": {"HSE06": 0.481, "DD-PBE0": 0.46, "r²SCAN": 0.445, "PBEsol": 0.4}, "spin_in_its_sphere_in_HSE06": {"s": 0.009, "p": 0.402}, "isotropic_a_MHz": {"HSE06": -44.7, "DD-PBE0": -32.9, "r²SCAN": -61.3, "PBEsol": -18.7}, "core's_part_of_a_in_HSE06_MHz": 70.4, "axial_b_MHz": {"HSE06": -85.0, "DD-PBE0": -80.7, "r²SCAN": -78.7, "PBEsol": -68.2}, "principal_values_in_HSE06_MHz": [-215, 42.1, 38.6], "axis_of_b_in_HSE06": "0.75 -0.41 0.52", "quadrupole_coupling_eQVzz/h_MHz": {"HSE06": -14.2, "DD-PBE0": -14.2, "r²SCAN": -14.5, "PBEsol": -14.1}, "η_in_HSE06": 0.88}, {"nucleus": "¹⁷O", "count": 1, "place_Å": "-1.34 0.33 -0.33", "from_the_nearest_atom_with_the_most_spin_Å": 1.33, "neighbours": "1 O at 1.33 Å, 1 Al at 1.94 Å, 1 Mg at 2.29 Å and 1 Ti at 2.63 Å", "spin_on_each_atom": {"HSE06": 0.431, "DD-PBE0": 0.416, "r²SCAN": 0.402, "PBEsol": 0.364}, "spin_in_its_sphere_in_HSE06": {"s": 0.008, "p": 0.362}, "isotropic_a_MHz": {"HSE06": -40.4, "DD-PBE0": -31.0, "r²SCAN": -57.5, "PBEsol": -19.7}, "core's_part_of_a_in_HSE06_MHz": 63.6, "axial_b_MHz": {"HSE06": -78.0, "DD-PBE0": -74.7, "r²SCAN": -72.8, "PBEsol": -63.3}, "principal_values_in_HSE06_MHz": [-196, 39.1, 36.0], "axis_of_b_in_HSE06": "0.73 -0.45 0.52", "quadrupole_coupling_eQVzz/h_MHz": {"HSE06": -14.9, "DD-PBE0": -14.8, "r²SCAN": -15.2, "PBEsol": -14.6}, "η_in_HSE06": 0.9}, {"nucleus": "¹⁷O", "count": 1, "place_Å": "-3.41 1.45 -1.40", "from_the_nearest_atom_with_the_most_spin_Å": 2.98, "neighbours": "3 Ti at 1.92 to 2.03 Å", "spin_on_each_atom": {"HSE06": 0.027, "DD-PBE0": 0.036, "r²SCAN": 0.042, "PBEsol": 0.051}, "spin_in_its_sphere_in_HSE06": {"s": 0.001, "p": 0.024}, "isotropic_a_MHz": {"HSE06": -4.02, "DD-PBE0": -4.06, "r²SCAN": -6.92, "PBEsol": -3.96}, "core's_part_of_a_in_HSE06_MHz": 4.06, "axial_b_MHz": {"HSE06": -5.0, "DD-PBE0": -6.26, "r²SCAN": -7.33, "PBEsol": -8.22}, "principal_values_in_HSE06_MHz": [-14.0, 1.05, 0.92], "axis_of_b_in_HSE06": "0.81 -0.45 0.38", "quadrupole_coupling_eQVzz/h_MHz": {"HSE06": 1.87, "DD-PBE0": 1.63, "r²SCAN": 1.48, "PBEsol": 1.28}, "η_in_HSE06": 0.65}, {"nucleus": "¹⁷O", "count": 1, "place_Å": "0.79 -0.81 -0.10", "from_the_nearest_atom_with_the_most_spin_Å": 2.5, "neighbours": "1 Ti at 1.80 Å, 1 Al at 1.85 Å and 1 Mg at 2.04 Å", "spin_on_each_atom": {"HSE06": 0.03, "DD-PBE0": 0.039, "r²SCAN": 0.045, "PBEsol": 0.052}, "spin_in_its_sphere_in_HSE06": {"p": 0.027}, "isotropic_a_MHz": {"HSE06": 1.86, "DD-PBE0": 1.03, "r²SCAN": -2.79, "PBEsol": -0.2}, "core's_part_of_a_in_HSE06_MHz": 4.58, "axial_b_MHz": {"HSE06": -5.19, "DD-PBE0": -6.32, "r²SCAN": -7.37, "PBEsol": -8.09}, "principal_values_in_HSE06_MHz": [-8.51, 7.74, 6.34], "axis_of_b_in_HSE06": "0.03 0.89 0.45", "quadrupole_coupling_eQVzz/h_MHz": {"HSE06": 1.68, "DD-PBE0": 1.6, "r²SCAN": 1.56, "PBEsol": 1.49}, "η_in_HSE06": 0.49}, {"nucleus": "⁴⁷Ti", "count": 1, "place_Å": "2.01 -2.12 0.06", "from_the_nearest_atom_with_the_most_spin_Å": 3.93, "neighbours": "6 O at 1.80 to 2.11 Å", "spin_on_each_atom": {"HSE06": -0.001, "DD-PBE0": 0.0, "r²SCAN": -0.001, "PBEsol": 0.0}, "spin_in_its_sphere_in_HSE06": {"p": 0.001, "d": -0.001}, "isotropic_a_MHz": {"HSE06": -0.79, "DD-PBE0": -0.97, "r²SCAN": -1.19, "PBEsol": -1.03}, "core's_part_of_a_in_HSE06_MHz": -0.06, "axial_b_MHz": {"HSE06": -0.26, "DD-PBE0": -0.31, "r²SCAN": -0.33, "PBEsol": -0.37}, "principal_values_in_HSE06_MHz": [-1.31, -0.57, -0.48], "axis_of_b_in_HSE06": "0.84 -0.47 0.28", "quadrupole_coupling_eQVzz/h_MHz": {"HSE06": -19.1, "DD-PBE0": -19.2, "r²SCAN": -18.5, "PBEsol": -19.6}, "η_in_HSE06": 0.93}, {"nucleus": "⁴⁷Ti", "count": 1, "place_Å": "-2.66 -2.38 0.24", "from_the_nearest_atom_with_the_most_spin_Å": 2.23, "neighbours": "6 O at 1.79 to 2.23 Å", "spin_on_each_atom": {"HSE06": -0.004, "DD-PBE0": -0.004, "r²SCAN": -0.006, "PBEsol": -0.004}, "spin_in_its_sphere_in_HSE06": {"p": -0.001, "d": -0.004}, "isotropic_a_MHz": {"HSE06": 0.87, "DD-PBE0": 0.78, "r²SCAN": 1.37, "PBEsol": 0.77}, "core's_part_of_a_in_HSE06_MHz": -0.24, "axial_b_MHz": {"HSE06": -0.12, "DD-PBE0": -0.13, "r²SCAN": -0.07, "PBEsol": -0.1}, "principal_values_in_HSE06_MHz": [1.04, 0.93, 0.63], "axis_of_b_in_HSE06": "0.41 0.68 -0.61", "quadrupole_coupling_eQVzz/h_MHz": {"HSE06": -46.5, "DD-PBE0": -45.5, "r²SCAN": -45.4, "PBEsol": -43.4}, "η_in_HSE06": 0.57}], "agreement_between_methods": {"about": "Each is against HSE06. The overlap is 1 − Σ|s − s′|/Σ(|s| + |s′|) over all atoms, and is 1 where their spins are the same. The counts and the mean are over the shells above that have a principal value of 5 MHz or more in HSE06, and the mean is of the changes' sizes, in the principal value whose axis lies nearest to that of HSE06's largest.", "DD-PBE0": {"overlap_of_the_atoms'_spins": 0.96, "shells_with_the_same_sign_of_a": "5 of 5", "same_strongest_shell": true, "mean_change_in_the_largest_principal_value_percent": 15}, "r²SCAN": {"overlap_of_the_atoms'_spins": 0.93, "shells_with_the_same_sign_of_a": "4 of 5", "same_strongest_shell": true, "mean_change_in_the_largest_principal_value_percent": 34}, "PBEsol": {"overlap_of_the_atoms'_spins": 0.85, "shells_with_the_same_sign_of_a": "4 of 5", "same_strongest_shell": true, "mean_change_in_the_largest_principal_value_percent": 39}}, "host_crystal": {"space_group": "P4_2/mnm", "primitive_cell_Å": ["0.0000 0.0000 2.9532", "4.5962 0.0000 0.0000", "0.0000 4.5962 0.0000"], "supercell_matrix": [[3, 0, 2], [-3, 2, 0], [-3, 0, 2]], "nearest_image_Å": 12.8}, "run_times": ["a rough start in PBEsol or PBEsol+U, an HSE06 relaxation, and the couplings in HSE06 and then in the three other methods, in VASP (144 atoms): 9,902 s on 16 vCPUs (AMD EPYC)."]}